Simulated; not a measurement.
{"material": "amorphous Ge₆Se₄₉Te₄₅", "nominal_atomic_percent": {"Ge": 6.0, "Se": 49.0, "Te": 45.0}, "how_its_cells_were_made": "A learned potential (a NEP) cooled 6 melts of about 100 atoms (starting temperature 1200 K) at 0.7 K/ps, under 0.3 GPa, and another, PET-MAD, annealed them. VASP, in r²SCAN+rVV10 without spin, then relaxed each glass's atoms and volume at 0 K. The melts were cooled under a load, which was chosen to bring six trial glasses near their measured densities. So fast a quench leaves more disorder than a real glass has, and the composition may really crystallise or unmix.", "cell": "Number 4 of 6. One cell's values scatter about the glass's.", "atoms_in_the_cell": {"Ge": 6, "Se": 49, "Te": 45}, "structure": {"method": "A learned potential's quench, last relaxed in r²SCAN+rVV10 by our DFT code.", "cubic_cell_side_angstrom": 14.944, "positions_angstrom": {"Ge": [[1.33, 1.01, 2.18], [4.32, 7.78, 1.46], [5.54, 6.33, 13.47], [9.11, 9.54, 2.84], [3.95, 13.21, 2.06], [7.62, 12.22, 2.25]], "Se": [[6.48, 10.73, 5.48], [2.68, 1.21, 12.08], [0.77, 10.72, 6.33], [3.73, 14.16, 14.88], [10.42, 2.09, 6.21], [3.83, 12.96, 7.42], [3.01, 3.66, 6.5], [10.56, 8.85, 1.07], [5.3, 3.58, 7.01], [11.14, 8.42, 11.1], [0.42, 14.73, 0.35], [10.53, 2.39, 3.79], [14.44, 4.36, 0.48], [7.36, 14.34, 6.73], [4.84, 8.21, 3.75], [8.31, 13.27, 0.21], [3.14, 11.0, 2.2], [0.86, 2.5, 12.9], [1.44, 7.3, 4.81], [14.19, 8.32, 2.36], [5.74, 8.99, 8.84], [1.6, 12.78, 11.95], [5.89, 6.12, 0.85], [10.24, 8.83, 8.94], [6.97, 9.98, 1.86], [9.4, 7.91, 12.59], [12.54, 5.75, 0.43], [14.51, 1.76, 3.61], [12.54, 11.97, 7.08], [2.7, 14.56, 3.59], [13.09, 14.3, 12.59], [2.52, 1.34, 6.47], [13.86, 1.07, 7.34], [13.11, 5.38, 3.93], [11.91, 13.69, 1.74], [10.89, 2.83, 9.5], [2.44, 2.95, 1.49], [2.28, 6.56, 1.11], [8.42, 5.74, 7.43], [5.99, 13.58, 3.3], [0.83, 8.3, 0.52], [9.55, 11.81, 3.57], [5.5, 8.52, 12.69], [10.57, 3.33, 12.92], [3.4, 5.22, 12.85], [1.07, 1.1, 8.3], [9.3, 7.98, 4.53], [7.2, 4.83, 12.78], [7.18, 2.08, 1.09]], "Te": [[13.16, 11.14, 9.53], [7.16, 4.88, 3.94], [5.55, 12.69, 13.47], [9.16, 0.47, 1.38], [13.26, 10.61, 1.89], [9.98, 14.63, 6.65], [3.74, 6.08, 4.59], [6.45, 2.31, 3.56], [6.68, 14.69, 9.72], [7.5, 11.15, 11.53], [4.77, 2.72, 12.68], [10.69, 4.88, 10.82], [7.69, 5.53, 10.13], [13.66, 13.84, 10.02], [7.28, 8.46, 6.64], [13.25, 13.84, 4.14], [0.31, 12.14, 3.15], [4.1, 9.86, 14.76], [14.69, 6.96, 12.62], [13.32, 10.32, 12.74], [0.61, 11.38, 13.9], [14.02, 2.28, 11.12], [10.77, 6.64, 7.75], [3.49, 11.12, 5.92], [2.01, 8.34, 11.78], [12.98, 0.62, 0.47], [0.2, 4.04, 9.31], [9.27, 10.02, 14.02], [0.32, 6.81, 7.02], [10.05, 4.87, 3.8], [7.67, 2.69, 9.71], [3.25, 6.22, 10.48], [8.98, 13.24, 10.47], [11.44, 12.43, 13.11], [13.71, 6.29, 10.1], [3.85, 11.87, 11.32], [14.62, 13.43, 6.86], [1.1, 9.91, 8.81], [13.84, 4.48, 6.23], [6.55, 0.35, 12.5], [3.58, 8.59, 7.65], [0.4, 4.21, 2.95], [7.66, 11.89, 7.45], [10.35, 4.43, 0.28], [4.89, 2.99, 9.58]]}}, "density": {"method": "The volume that VASP's r²SCAN+rVV10 gave after the learned potential's quench.", "known_error": "It was about 4% under the measured density in 32 chalcogenide glasses and films.", "g_per_cm3": 5.0}, "thermal_conductivity": {"method": "Calculated by the harmonic theory of Allen and Feldman, in r²SCAN+rVV10 without spin, by our plane-wave PAW DFT code. That relaxed the cell's atoms again at its volume, to 0.003 eV/Å, and found its force constants by perturbation theory, at 300 eV and Γ. They were interpolated to 4×4×4 wavevectors. The long-ranged forces of the Born charges are left out in this cell, and the levels there are smeared by 0.05 eV. A mode's diffusivity sums its couplings to the others by the heat flux, and we gave that sum's delta function a Gaussian's standard deviation of 0.3 meV, which is four spacings of the lower half of the modes. The modes have Bose–Einstein statistics, and the structure is frozen at every temperature. Anharmonicity, the long free paths of sound waves, any electrons' heat and a film's interfaces are left out.", "known_error": "It usually reads low, and it failed its check on changes. For about 35 chalcogenide glasses and films at room temperature, it gave a median of about 0.75 of the measured value, and 0.6 to 1.15 for eight in ten. Most bulk selenides read about 0.7, as did Ge₂Sb₂Te₅, the best-measured film, while one laboratory's films and two Te-rich glasses mostly read high. It followed the changes among bulk Ge–Ga–Se glasses, but among like tellurides it did worse than assuming none. Other temperatures are unchecked, and many such glasses soften or crystallise below 600 K.", "cautions": ["Some of these results are doubtful; see the notes after them."], "at_300_k_w_per_m_k": 0.136, "along_x_y_and_z_at_300_k_w_per_m_k": [0.125, 0.137, 0.144], "by_temperature_w_per_m_k": {"100 K": 0.128, "150 K": 0.132, "200 K": 0.134, "250 K": 0.135, "300 K": 0.136, "400 K": 0.136, "500 K": 0.136, "600 K": 0.136}, "notes_on_the_results": {"cautions": ["In this cell, some interpolated modes away from Γ are imaginary, and are left out.", "Its response to a field was very uneven, or off by over 10% by the program's estimate, so it was run again without the field."]}}, "run_times": ["r²SCAN+rVV10 relaxation, perturbation theory with a field and Allen–Feldman sums in our DFT code (100 atoms): 4,783 s on 16 vCPUs (AMD EPYC).", "r²SCAN+rVV10 relaxation, perturbation theory and Allen–Feldman sums in our DFT code (100 atoms): 3,013 s on 16 vCPUs (AMD EPYC)."]}